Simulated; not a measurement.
{"formula": "GdPt2", "space_group": "Fd-3m", "property": "relaxed structure and ground state", "method": {"name": "vdW-DF3-opt2", "program": "VASP 6.6.1", "in_general": "The crystal is relaxed with density functional theory in VASP, a plane-wave PAW code, using vdW-DF3-opt2, a nonlocal van der Waals functional, with spin. DFT starts from a learned potential's guess (PET-MAD or PET-OMat) where that lies near the starting structure, and from the starting structure too where the guess goes far. A few collinear magnetic orders are tried wherever a moment survives, and the relaxation keeps the starting symmetry unless such an order lowers it. All this is at 0 K, for perfectly ordered crystals, without zero-point energy, spin–orbit coupling or a Hubbard U. VASP gives the energies, forces and stresses, and our own optimiser moves the atoms and the cell, with the stress corrected for the finite cutoff."}, "structure": {"origin_choice": 2, "cell": {"a": 7.674}, "sites": [["Gd", "8a", 0.125, 0.125, 0.125], ["Pt", "16d", 0.5, 0.5, 0.5]], "relaxed_in": "vdW-DF3-opt2", "starting_structure": "a measured one from the Crystallography Open Database", "before_relaxation": {"space_group": "Fd-3m", "origin_choice": 2, "cell": {"a": 7.634}, "sites": [["Gd", "8a", 0.125, 0.125, 0.125], ["Pt", "16d", 0.5, 0.5, 0.5]]}}, "values": {"volume_Å3_per_atom": 18.83, "density_g_per_cm3": 16.09, "formation_energy_eV_per_atom": -1.11, "band_gap_eV": 0.0, "magnetic_order": "antiferromagnetic", "net_spin_moment_μB_per_formula_unit": 0.0, "largest_atomic_spin_moment_μB": 6.93}, "measured": ["Measured at an unlisted temperature: a = 7.634 Å (Journal of Physics F 6, 1125, 1976; COD 1522996). The relaxed volume is 1.6% larger."], "notes_on_the_results": {"notes": ["Relaxed GdPt₂: space group Fd-3m, 6 atoms in the primitive cell, 18.83 Å³ per atom, 16.09 g/cm³", "Neighbours: Gd has 12 Pt at 3.18 Å and 4 Gd at 3.32 Å. Pt has 6 Pt at 2.71 Å and 6 Gd at 3.18 Å [icosahedron].", "Formation energy: −1.110 eV per atom, from hcp Gd (space group P6_3/mmc, antiferromagnetic in vdW-DF3-opt2, unlike the real metal) and fcc Pt (space group Fm-3m).", "Magnetism: undecided, since the lowest states are too close to rank with confidence. One has a net moment of 7.0 μB per formula unit, and the results here are for another, which is antiferromagnetic, with no net moment. Spins are opposed in 3/4 of the Gd–Gd pairs at 3.32 Å. The spins form (111) layers 1.1 to 3.3 Å apart, two up and two down. The moments within atomic spheres, whose radii are about 0.4 of each atom's shortest bond and so grow with it, are Gd ±6.93 μB.", "This is the lowest state found from five collinear starts. On the structure relaxed from parallel spins, rougher runs with fewer k-points give the states these energies in meV per Gd, by the share of Gd–Gd pairs that are opposed: this order (3/4 at 3.32 Å), −4.8; half at 3.32 Å, −2.3; 1/4 at 3.32 Å, −1.8; all at 3.32 Å, −1.0; parallel, 0. With the full k-points, and relaxed only where that promised a gain, this state lies 1.9 meV per Gd below parallel spins. This order promised next to none, so its structure is the one to which the parallel start relaxed.", "Band gap (vdW-DF3-opt2): none, so it is a metal. The density of states at the Fermi level, averaged over about 0.1 eV, is 0.49 per eV per atom."]}, "run_times": {"this_calculation": ["VASP, vdW-DF3-opt2 single point, 9 runs (spin-polarised): from 29 s (6 atoms, 4×4×4 k-mesh, light settings) to 15 min (12 atoms, 256 k-points) on 16 vCPUs, summing to 37 min.", "The learned potential PET-OMat, finite-difference Hessian to precondition DFT's relaxation (6 atoms): 8 s on 4 vCPUs (AMD EPYC).", "VASP, vdW-DF3-opt2 relaxation (6 atoms, 6×6×6 k-mesh, spin-polarised, 2 steps): 2.7 min on 16 vCPUs (AMD EPYC).", "VASP, vdW-DF3-opt2 single point with band energies (12 atoms, 256 k-points, bands at 68 k-points, spin-polarised): 22 min on 16 vCPUs (Intel Xeon).", "Together these used 17 vCPU-hours."]}}